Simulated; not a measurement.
{"formula": "FeGa2Se2S2", "space_group": "C2", "property": "orbital make-up of the electronic states", "method": {"name": "r²SCAN, with Löwdin's projections of the states", "program": "our DFT code", "known_error": "In our tests on 61 crystals, our DFT code and VASP agreed within 0.05 eV on a centre and 1 point on a share nine times in ten, but another choice of orbitals often changes a share by 10 to 60% of itself, and typically moves a centre by 0.1 eV, or by 0.3 for an early metal's d and 0.7 for a metal's p."}, "notes": ["Our DFT code projects the states on free atoms' orbitals, made orthogonal by Löwdin's method, and our own script averages over energy, so counts and shares are approximate.", "A shell's centre is the mean energy of the middle 80% of its filled states, over all its element's atoms, and its marks are the means around their 10% and 90% points. Its count includes its share of the bonds, so a formally empty shell has one too.", "The shares of the highest filled and the lowest empty state are means over any states that are degenerate with them. Those within 0.3 eV can differ, since a flatter band nearby can outweigh that state.", "The rest of the states lies in shells that aren't named, such as most elements' outer s, or in no orbital, as between the atoms. Most metals' empty p shells aren't projected on, so their neighbours' counts and shares take in part of that weight.", "These states are calculated without spin–orbit coupling, which would split Se 4p.", "The remaining notes are on the crystal's structure and ground state.", "r²SCAN can choose the wrong magnetic order, or give one to a crystal that really has none."], "caution": "The crystal's structure or ground state is in some doubt; see the notes after the results.", "values": {"filled_shells": {"Fe 3d": {"electrons_per_atom": 6.4, "centre_eV": -3.11, "lower_mark_eV": -4.8, "upper_mark_eV": -0.4}, "Ga 4s": {"electrons_per_atom": 1.0, "centre_eV": -8.16, "lower_mark_eV": -14.2, "upper_mark_eV": -4.8}, "Ga 4p": {"electrons_per_atom": 1.7, "centre_eV": null, "lower_mark_eV": null, "upper_mark_eV": -2.4}, "Se 4p": {"electrons_per_atom": 4.6, "centre_eV": -3.12, "lower_mark_eV": -5.9, "upper_mark_eV": -1.3}, "S 3p": {"electrons_per_atom": 4.7, "centre_eV": -3.58, "lower_mark_eV": -6.4, "upper_mark_eV": -1.6}}, "shares_within_0.3_eV_of_the_valence_band_top_percent": {"Fe 3d": 83, "Se 4p": 7, "Ga 4p": 3, "S 3p": 3, "Ga 4s": 2, "the rest": 3}, "shares_within_0.3_eV_of_the_conduction_band_bottom_percent": {"Fe 3d": 83, "S 3p": 4, "Ga 4s": 3, "Ga 4p": 3, "Se 4p": 3, "the rest": 5}, "shares_of_the_highest_filled_state_percent": {"Fe 3d": 81, "Se 4p": 10, "Ga 4p": 4, "S 3p": 3, "Ga 4s": 1, "the rest": 2}, "shares_of_the_lowest_empty_state_percent": {"Fe 3d": 79, "Ga 4s": 7, "S 3p": 3, "Se 4p": 3, "Ga 4p": 2, "the rest": 6}}, "structure": {"cell": {"a": 7.714, "b": 10.479, "c": 5.458, "beta": 133.68}, "sites": [["Fe", "2a", 0, 0, 0], ["Ga", "2a", 0, 0.492, 0], ["Ga", "2b", 0, 0.7375, 0.5], ["Se", "4c", 0.2355, 0.359, 0.4987], ["S", "4c", 0.2394, 0.6184, 0.9896]], "relaxed_in": "r²SCAN", "starting_structure": "a calculated one from the Open Quantum Materials Database"}, "ground_state": {"method": "r²SCAN", "program": "our DFT code", "energy_above_hull_meV_per_atom": 18, "magnetic_order": "antiferromagnetic"}, "notes_on_the_results": {"notes": ["Part of Ga 4p lies far down, among the s bands, which pull its lower mark down to −13.6 eV, and can pull its centre too, which comes out at −6.65 eV, so neither is given as a value.", "Energies are from the valence-band top, and states are counted down to −12 eV, or −17 for Ga 4s, Ga 4p, Se 4p and S 3p. A shell may have gaps between its marks, so its centre is a mean and needn't be a level. Weight in a distant band can pull a mark far out, and the centre too.", "The remaining notes are on the crystal's structure and ground state.", "Without a U, the gap in r²SCAN of a compound with moments on an open d shell can be several times too narrow."]}, "run_times": {"this_property": ["Our DFT code, r²SCAN single point with density of states (14 atoms, 90 k-points, 720-point k-mesh for the density of states, spin-polarised): 3.9 min on 16 vCPUs (AMD EPYC)."]}}